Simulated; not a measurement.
{"what": "The least recoil energy that knocks HfF off a surface, as in sputtering and in the ion step of plasma atomic layer etching", "surface": "bare amorphous HfO₂, then modified (added HF: 3 in the cell, or 2.5 per nm²)", "kick": "It's given to the group HfF, led by its Hf, along the outward normal. All its atoms get the same velocity, whereas a real collision usually hits one. Of a recoil of the Hf alone, only 90% would be the motion of the group as a whole, so its threshold could be quite different.", "series": "Other records change the material, its ending, the modifier, its coverage, the kicked atoms or the angle.", "method": "Born–Oppenheimer molecular dynamics in plane-wave PAW DFT, with r²SCAN in VASP, a cutoff of 400 eV and no dipole correction. It has Γ alone, Gaussian smearing of 0.08 eV, whose free energy it follows, and the PAW files F, H, Hf_pv and O.", "search": "The kicked atoms are given one common velocity, and the rest start still, at 0 K. Velocity Verlet moves them on VASP's forces, with no thermostat and a time step that keeps each move under about 0.1 Å. As bonds stretch, the electrons are solved again from spin-polarised starts, and a lower state is taken. A trial near the threshold then goes back to about where that state became the lower. The energy that it still gains is added to the outward motion of the kicked atoms and their ligands. A trial ends once the leading atom has turned back, or has come clear, with whatever it carries, by 2.5 Å more than the covalent radii's sum and at least 4 Å, or by 0.8 Å less once it's over the whole slab and pulled by under 0.2 eV/Å. One that does neither in 1.6 ps or 700 steps, or that nears the slab's next image, counts as not leaving. One that is clear counts as leaving if it has energy to spare. That is its kinetic energy along the normal, less the binding that remains and the numerical drift of the total energy, of which a hot molecule, or one with atoms that weren't kicked, is charged only its rise's share. The binding comes from the slab and the fragment calculated apart, each neutral and as it stands. Kicks are tried until one that takes it off and one that doesn't lie within 6%. That assumes that a stronger kick never does less, which can fail where the atom runs into others or can take them with it. Where that seemed likely, a weaker kick was tried too.", "limits": "This is one site and one direction, and counts only the first flight. What leaves is taken to be neutral, and the electrons stay in their lowest state that was found. Their total spin is free to change, which a real flight may be too quick for, and would then cost more. There are no vibrations, which would spread the threshold, and no spin–orbit coupling, which would lower it for a heavy open-shell atom. It isn't the ion energy at which sputtering begins, since an ion passes on only part of its energy, and that has to be turned outwards.", "check_against_measurements": "Three thresholds in r²SCAN were checked against electron-beam damage. A threshold's largest part is the energy to free an atom, which was checked by 24 elements' cohesive energies, without zero-point or spin–orbit terms. In r²SCAN those are a mean of 0.36 eV (6%) off, and the differences between elements 0.51 eV (25%), of which 94% have the right sign. The three thresholds meet the marks that were set beforehand, and those differences miss theirs, of 20%. Neither check has a surface of this sort, so it's unchecked.", "slab": "Hf₂₈F₃H₉O₅₉, over 119 Å². The slab was cut from a glass that the learned potential PET-MAD-S 1.6 quenched from the melt, and that r²SCAN+rVV10 relaxed to zero stress. Its lower part is held, and carries three split water molecules. That potential placed the water, and annealed the slab, and r²SCAN+rVV10 then chose among several forms. Of the surface before its modification: This is one patch of 1.2 nm² of one glass, whose sites differ from each other and from other patches'. The modified layer is the lowest, in r²SCAN+rVV10 in our DFT code, of those that learned potentials proposed after 5,140 trial structures. A plasma leaves a layer that is less ordered, and often thicker. Its lattice is r²SCAN+rVV10's, from our DFT code. Its free atoms were relaxed in r²SCAN in VASP, to a largest force of 0.04 eV/Å.", "threshold_in_r²SCAN": {"eV": 16.2, "between_eV": [15.8, 16.67], "found": "where the spare energy vanishes, by interpolation", "the_Hf_leaves_just_above_it_as": "HfF₃O"}, "the_kicked_atoms": {"about": "In r²SCAN, before the kick. Bonds are judged by distance, up to 1.25 times the covalent radii's sum, but none is counted between a compound's cations, and only one for an H on a non-metal. Bader's charges scatter by about 0.1 e between like atoms.", "kicked_mass_Da": 197.5, "depth_of_the_Hf_under_the_highest_atom_Å": 1.88, "bonds_to_the_rest_Å": {"Hf–O": [1.96, 2.0, 2.49], "Hf–F": [2.06, 2.19]}, "bonds_within_the_group_Å": {"Hf–F": [1.92]}, "Bader_charges_e": {"the_kicked_Hf": 2.67, "the_whole_group": 1.96, "mean_of_the_atoms_that_hold_it": {"F": -0.76, "O": -1.3}}, "the_slab's_gap_on_these_k_points_eV": 4.34}, "frozen_removal_energy": {"about": "The energy to take the kicked atoms far away with every atom frozen, theirs and the slab's, as single points on the r²SCAN structure. The slab and the free atoms are each neutral, and each the lowest that a few starting spins led to. The other methods start from r²SCAN's electronic states, and only rVV10 has long-range dispersion. Nothing relaxes, so it's more than a desorption energy.", "eV": {"r²SCAN": 19.72, "r²SCAN+rVV10": 20.0, "PBEsol": 19.61, "RPBE": 17.57, "HSE06": 19.88}, "the_methods": "agree that it costs energy", "spread_eV": 2.43, "spread_%_of_r²SCAN's": 12.3, "moments_in_r²SCAN_μB": {"free HfF": 1, "the slab that is left": 3.0}}, "trials_in_r²SCAN": [{"kick_eV": 15.8, "outcome": "HfF₃O comes clear, but would fall back", "after_fs": 331, "steps_calculated": 238, "highest_rise_of_the_group's_centre_Å": 4.94, "binding_that_remains_eV": 1.15, "spare_eV": -0.32, "gained_by_changes_of_spin_state_eV": 0.03, "drift_of_the_total_energy_%_of_the_kick": 4.5}, {"kick_eV": 16.67, "outcome": "HfF₃O leaves", "after_fs": 317, "steps_calculated": 213, "highest_rise_of_the_group's_centre_Å": 5.35, "binding_that_remains_eV": 1.02, "spare_eV": 0.45, "gained_by_changes_of_spin_state_eV": 0.02, "drift_of_the_total_energy_%_of_the_kick": 3.9}, {"kick_eV": 17.59, "outcome": "HfF₃O leaves", "after_fs": 268, "steps_calculated": 180, "highest_rise_of_the_group's_centre_Å": 5.19, "kinetic_energy_along_the_normal_eV": 2.47, "binding_that_remains_eV": 1.15, "spare_eV": 1.12, "gained_by_changes_of_spin_state_eV": 0.03, "drift_of_the_total_energy_%_of_the_kick": 3.6}, {"kick_eV": 18.81, "outcome": "HfF₃O leaves", "after_fs": 250, "steps_calculated": 168, "highest_rise_of_the_group's_centre_Å": 5.37, "kinetic_energy_along_the_normal_eV": 3.4, "binding_that_remains_eV": 1.3, "spare_eV": 1.87, "gained_by_changes_of_spin_state_eV": 0.01, "drift_of_the_total_energy_%_of_the_kick": 3.3}, {"kick_eV": 27.9, "outcome": "HfF₃O leaves", "after_fs": 136, "steps_calculated": 108, "highest_rise_of_the_group's_centre_Å": 4.61, "kinetic_energy_along_the_normal_eV": 10.99, "binding_that_remains_eV": 1.05, "spare_eV": 9.75, "gained_by_changes_of_spin_state_eV": 0.02, "drift_of_the_total_energy_%_of_the_kick": 1.4}], "the_slowest_flight_that_left": {"about": "In r²SCAN, after the kick of 16.67 eV. The rise, the kinetic energy and the pull are along the normal, for the centre of mass of the kicked atoms with any ligands that hung on them, less any that have broken away. Their moment is that within the PAW spheres, which hold only part of it.", "columns": ["fs", "rise_Å", "kinetic_energy_eV", "the_cell's_potential_energy_eV", "pull_back_eV_per_Å", "moment_μB"], "rows": [[13.3, 0.53, 14.8, 1.61, 6.11, 0.0], [26.8, 1.01, 11.19, 4.28, 8.55, 0.0], [44.8, 1.53, 6.54, 7.02, 8.45, 0.0], [67.3, 2.02, 3.75, 8.51, 2.29, 0.0], [95.8, 2.52, 2.79, 9.74, 0.68, 0.0], [124.3, 3.01, 3.18, 10.86, -0.24, 0.0], [154.3, 3.52, 2.71, 10.65, 1.82, 0.0], [189.14, 4.01, 1.33, 11.5, 1.57, 0.0], [237.73, 4.51, 1.1, 11.5, -1.9, 0.0], [284.23, 5.0, 1.27, 11.63, -0.66, 0.0]], "hardest_pull_eV_per_Å": 9.03, "at_a_rise_of_Å": 1.33, "as_HfF₃O_comes_clear": {"angle_from_the_normal_deg": 19, "kinetic_energy_of_its_sideways_motion_eV": 0.21, "kinetic_energy_of_its_rotation_and_vibration_eV": 1.42, "kinetic_energy_of_the_slab_eV": 2.13, "largest_move_of_an_atom_of_the_slab_Å": 0.62}}, "tests_of_the_method": {"The frozen removal energy in r²SCAN on a shifted 2×2 mesh": {"eV": 19.71, "difference_eV": 0.0, "difference_%": 0.0}}, "structure": {"about": "In Å, with atoms counted from 0.", "cell": [[11.045, 0.0, 0.0], [-0.301, 10.819, 0.0], [0.0, 0.0, 26.7]], "symbols": ["O", "O", "O", "Hf", "Hf", "O", "O", "O", "Hf", "O", "Hf", "Hf", "O", "O", "O", "O", "O", "Hf", "O", "Hf", "Hf", "O", "O", "O", "O", "O", "O", "Hf", "O", "O", "Hf", "O", "Hf", "Hf", "O", "Hf", "O", "O", "O", "Hf", "O", "H", "H", "O", "H", "H", "O", "H", "H", "O", "Hf", "O", "O", "O", "O", "O", "Hf", "Hf", "O", "O", "Hf", "O", "O", "Hf", "O", "O", "O", "O", "Hf", "O", "Hf", "O", "Hf", "O", "O", "O", "O", "Hf", "O", "Hf", "O", "Hf", "Hf", "O", "O", "O", "O", "Hf", "O", "O", "O", "O", "Hf", "F", "H", "F", "H", "F", "H"], "positions": [[4.261, 1.958, 4.916], [9.528, 8.735, 4.066], [10.165, 4.413, 4.75], [1.026, 4.792, 4.981], [-0.088, 9.996, 4.558], [4.146, 7.474, 2.655], [6.901, 8.256, 4.61], [1.971, 3.436, 3.627], [3.057, 7.979, 4.209], [5.046, 4.194, 6.951], [2.333, 1.742, 4.914], [5.618, 2.347, 6.356], [9.872, 0.572, 5.287], [7.57, 2.533, 5.751], [1.544, 9.102, 3.87], [0.983, 5.385, 6.872], [2.018, 6.307, 4.3], [8.725, 8.243, 5.782], [9.403, 6.454, 6.39], [8.717, 4.309, 6.109], [5.617, 9.168, 6.042], [10.53, 9.066, 6.431], [4.279, 2.08, 8.061], [5.564, 0.263, 6.567], [1.72, 0.124, 5.932], [3.958, 7.954, 6.117], [6.887, 7.56, 6.973], [8.797, 1.012, 6.78], [7.66, 9.826, 6.836], [9.74, 2.813, 7.216], [-0.152, 6.857, 7.828], [7.726, 4.499, 7.956], [0.732, 10.249, 7.7], [0.517, 3.438, 7.92], [1.548, 3.061, 6.13], [6.206, 5.764, 7.69], [1.466, 8.172, 7.661], [6.846, 1.814, 8.203], [5.192, 9.052, 8.168], [3.387, 7.977, 8.179], [6.962, 5.309, 5.578], [6.879, 6.044, 4.958], [6.892, 8.544, 3.691], [1.034, 0.885, 3.479], [0.503, 1.544, 3.021], [2.618, 3.776, 3.006], [4.565, 9.685, 4.312], [4.377, 10.627, 4.22], [3.936, 6.808, 2.0], [4.184, 6.148, 8.342], [4.058, 3.965, 8.826], [9.397, 8.097, 8.844], [9.947, 0.192, 8.263], [10.312, 5.051, 8.626], [5.811, 4.366, 9.623], [2.766, 10.192, 8.573], [5.169, 0.329, 8.647], [7.378, 8.695, 8.744], [0.969, 1.494, 8.363], [3.833, 2.738, 10.582], [7.417, 3.166, 9.592], [-0.042, 3.149, 10.24], [0.423, 6.85, 9.935], [4.451, 5.102, 12.797], [6.771, 6.863, 9.402], [0.418, 9.905, 9.733], [4.439, 0.105, 10.542], [6.71, 10.445, 9.491], [10.743, 1.061, 9.997], [8.326, 4.713, 10.787], [10.314, 5.136, 10.609], [8.823, 1.763, 10.335], [2.238, 10.105, 10.744], [2.064, 4.032, 9.144], [6.435, 1.849, 10.897], [7.824, 8.66, 10.932], [3.004, 8.111, 10.239], [10.143, 8.597, 10.782], [6.047, 6.184, 12.475], [7.481, 6.568, 11.217], [3.058, 3.042, 12.917], [7.507, 11.022, 11.158], [4.727, 1.57, 11.911], [1.524, 1.208, 11.073], [9.526, 10.492, 11.35], [6.418, 0.221, 12.744], [0.877, 5.01, 11.831], [1.927, 3.301, 11.074], [9.5, 6.816, 11.627], [3.322, 5.227, 11.158], [3.09, 10.821, 12.674], [0.979, 8.609, 11.852], [1.948, 6.836, 11.374], [5.56, 3.372, 12.827], [2.738, 3.025, 13.829], [4.078, 4.939, 14.676], [6.172, -0.546, 13.277], [3.124, 6.814, 13.085], [2.458, 10.925, 13.397]], "held_atoms": [0, 1, 2, 3, 4, 5, 6, 7, 8, 9, 10, 11, 12, 13, 14, 15, 16, 17, 18, 19, 20, 21, 22, 23, 24, 25, 26, 27, 28, 29, 30, 31, 32, 33, 34, 35, 36, 37, 38, 39, 40, 41, 42, 43, 44, 45, 46, 47, 48], "kicked_atoms": [63, 95], "direction_of_the_kick": [0, 0, 1], "moves_of_over_0.2_Å_by_the_end_of_the_trial_at_16.67_eV": {"O 52": [-0.31, -0.01, 0.24], "O 58": [-0.21, 0.01, -0.08], "O 59": [0.14, 0.21, 0.04], "O 62": [0.29, -0.33, -0.15], "Hf 63": [1.01, -0.07, 5.52], "O 66": [-0.13, 0.16, -0.04], "O 71": [-0.1, 0.12, 0.14], "O 74": [0.0, 0.29, 0.21], "Hf 77": [-0.18, 0.14, -0.06], "O 78": [-1.66, -1.69, 4.31], "O 80": [0.12, -0.42, 0.07], "Hf 87": [0.15, 0.27, 0.03], "O 89": [-0.13, 0.05, -0.18], "O 91": [-0.19, -0.04, -0.15], "F 93": [0.11, -0.14, 6.14], "H 94": [0.47, 0.34, -0.22], "F 95": [3.04, 1.12, 3.69], "H 96": [0.09, 0.23, 0.22], "F 97": [1.25, -0.98, 6.48], "H 98": [0.22, -0.27, 0.06]}}, "run_times": ["r²SCAN relaxation in VASP (99 atoms): 1,266 s on 16 vCPUs (AMD EPYC).", "single point in VASP (r²SCAN), 9 runs (94 to 99 atoms): 191 to 1,671 s each on 16 vCPUs (AMD EPYC, Intel Xeon).", "single points of a free atom or molecule in VASP, in several spin states (r²SCAN), 6 runs (2 to 5 atoms): 136 to 322 s each on 16 vCPUs (AMD EPYC, Intel Xeon).", "a leg of a r²SCAN trajectory in VASP, 28 runs (99 atoms): 1,885 to 7,863 s each on 16 vCPUs (AMD EPYC, Intel Xeon).", "single points in VASP (r²SCAN, r²SCAN+rVV10, PBEsol, RPBE), 2 runs (97 to 99 atoms): 326 to 2,044 s each on 16 vCPUs (AMD EPYC).", "single points of a free atom or molecule in VASP, in several spin states (r²SCAN, r²SCAN+rVV10, PBEsol, RPBE) (2 atoms): 176 s on 16 vCPUs (AMD EPYC).", "r²SCAN single point in VASP, with Bader's charges by critic2 (99 atoms): 269 s on 16 vCPUs (AMD EPYC).", "single points in VASP (r²SCAN, HSE06), 2 runs (97 to 99 atoms): 1,066 to 2,893 s each on 16 vCPUs (Intel Xeon).", "single points of a free atom or molecule in VASP, in several spin states (r²SCAN, HSE06) (2 atoms): 140 s on 16 vCPUs (AMD EPYC)."]}